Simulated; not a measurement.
{"fragment": "Ir(Me-amd)(CO)2", "formula": "IrC6H9N2O2", "abbreviations": {"Me-amd": "N,N'-dimethylacetamidinate, C4H9N2"}, "face": "Ir(111)", "about": "Part of a network of reactions for the thermal atomic layer deposition of Ir on itself. The slab was cut from the crystal at rev-vdW-DF2's lattice (a = 3.859 Å), and is 11.1 Å thick, with its lowest 67% of atoms held. In rev-vdW-DF2's tests of this slab with Cl, CO and an adatom, a finer k-mesh than the energies' moved an energy of adsorption by up to 0.02 eV (1.0%), a wider cell (where the site was the same) by 0.05 eV (2.3%), and more held layers by 0.06 eV (2.9%), where the percentages are of those energies' mean size.", "method": "Plane-wave PAW DFT. rev-vdW-DF2 made the structures and vibrations, from starts that learned potentials proposed, and r²SCAN+rVV10, optB88-vdW and RPBE are single points on those structures. optB88-vdW is close kin to rev-vdW-DF2, so their agreement shows little, and RPBE has no dispersion, so it binds large fragments too weakly. A star marks what is adsorbed. Each fragment is alone in its cell on a clean face, where a film that grows is crowded and rough. Energies are electronic, with no zero-point energy unless they say so. The slab is Ir150, with its lowest 100 atoms held, in a cell of 1.61 nm² by 30 Å, with a dipole correction. Its k-mesh is 2×2 shifted for structures and 3×3 shifted for energies, which are extrapolated from a Gaussian smearing of 0.2 eV. Each energy had a search for lower electronic states. rev-vdW-DF2's also tested for a magnet, and the other methods have spin only where it found one. Free molecules and solids were relaxed in rev-vdW-DF2 too, in cells and meshes of their own, and each method has one cutoff for them and the slab. Atoms count as bonded within 1.22 times the sum of their covalent radii plus 0.1 Å, and hollows of different stacking aren't told apart. Wavenumbers are with the slab held still, so by the reduced mass the stretch of a bond to one of its atoms is too low, by up to about half where that atom is much the lighter.", "search": "The learned potential PET-MAD relaxed 112 starts, which were made by bringing the free molecule down onto the face, and as that could put its centre on the slab, 72 more that were docked. It then tried 96 changes to the lowest. Another learned potential relaxed 144 more starts. DFT relaxed 4 of the proposed structures.", "known_errors": ["Against 9 binding energies of H, O and small molecules on Ru, Rh and Ir, derived from measurements, the mean absolute error was 0.33 eV (29% of the mean size) in rev-vdW-DF2, 0.49 (43%) in r²SCAN+rVV10, 0.33 (29%) in optB88-vdW and 0.29 (25%) in RPBE. In rev-vdW-DF2, all of them were too strong. RPBE's error is mostly that of NH₃ and two alkanes, which it binds too weakly or not at all. In rev-vdW-DF2, 7 differences between them of over 0.2 eV (0.61 on average) were 25% off, and 100% had the right sign. So rev-vdW-DF2 missed our pass mark (0.2 eV and 25%, with differences under 50% off and 85% right in sign). Trends between faces are barely tested. No measured case had a halogen, a precursor or a large ligand, or was on Mo or a compound.", "In all 26 whole reactions that were checked against tabulated enthalpies (of metal halides, carbonyls and RuO₄), all four methods put the way from the gaseous precursor to the film too far uphill, by a mean 1.6 to 1.9 eV a molecule (47% to 57% of the mean size). Their spread doesn't show this error, and how it's shared among the steps is unknown.", "A random 75 early fragments were searched again, about three times as hard and from another seed. In rev-vdW-DF2 that found a state over 0.1 eV lower (3% of a mean formation energy) in 6 of them, by at most 0.8 eV. The larger ones among them had had about 50 to 65 starts on PET-MAD, where later ones have 112."], "adsorption_energy_eV": {"reaction": "Ir(Me-amd)(CO)2(g) → Ir(Me-amd)(CO)2*", "rev-vdW-DF2": -3.39, "r²SCAN+rVV10": -3.96, "optB88-vdW": -3.36, "RPBE": -1.46, "range": "2.50 eV, 82% of their mean size (0.60 eV without RPBE)", "signs": "agree"}, "formation_energy_eV": {"reaction": "Ir(solid) + 6 CH4(g) + 2 NH3(g) + 2 H2O(g) → Ir(Me-amd)(CO)2* + 12.5 H2(g)", "rev-vdW-DF2": 5.7, "r²SCAN+rVV10": 6.38, "optB88-vdW": 5.38, "RPBE": 8.23, "range": "2.85 eV, 44% of their mean size (1.00 eV without RPBE)", "signs": "agree"}, "desorption": {"about": "Whole, by detailed balance with an ideal gas, assuming that every collision sticks with no barrier, on 15 sites a nm². It may react sooner. The adsorbate's atoms vibrate harmonically on a rigid slab, with imaginary modes and those under 50 cm⁻¹ raised to that, which understates the entropy of what is loosely bound.", "°C": [200, 300, 400], "rev-vdW-DF2_zero_point_change_on_adsorbing_eV": -0.02, "free_energy_of_adsorption_at_10_Pa_eV": {"rev-vdW-DF2": [-1.91, -1.6, -1.3], "r²SCAN+rVV10": [-2.47, -2.17, -1.87], "optB88-vdW": [-1.88, -1.57, -1.27], "RPBE": [0.02, 0.33, 0.63]}, "log10_rate_constant_per_s": {"rev-vdW-DF2": [-16.7, -10.5, -6.2], "r²SCAN+rVV10": [-22.7, -15.5, -10.4], "optB88-vdW": [-16.3, -10.2, -6.0], "RPBE": [3.9, 6.5, 8.3], "range": [26.6, 22.0, 18.7], "range_without_RPBE": [6.4, 5.3, 4.4]}}, "in_rev-vdW-DF2": {"bonded": "Ir to 3 Ir; C to 1 Ir (×2)", "bonds_to_the_slab_Å": {"Ir1–Ir(s)": [2.55, 2.74, 2.74], "C17–Ir(s)": [1.95], "C19–Ir(s)": [1.95]}, "own_bonds_Å": {"Ir1–N6": 2.05, "C2–N6": 1.44, "N6–C7": 1.33, "C7–C8": 1.49, "Ir1–N12": 2.04, "C7–N12": 1.34, "N12–C13": 1.44, "Ir1–C17": 2.07, "C17–O18": 1.18, "Ir1–C19": 2.07, "C19–O20": 1.18}, "bader_charge_e": 0.0, "bader_charges_e": {"Ir1": 0.69, "C2": 0.37, "N6": -1.12, "C7": 1.03, "C8": 0.02, "N12": -1.11, "C13": 0.36, "C17": 0.8, "O18": -1.08, "C19": 0.8, "O20": -1.08}, "work_function_eV": {"clean": 5.75, "with_it": 4.71}, "d_band_centre_of_the_bonded_atoms_when_clean_eV": -2.13, "largest_move_of_a_slab_atom_Å": 0.24, "wavenumbers_cm-1": "42 46 53 62 66 68 76 79 85 99 123 140 165 172 215 223 234 249 311 390 391 435 447 478 480 512 523 557 585 787 897 1007 1052 1083 1100 1113 1132 1224 1352 1377 1394 1407 1411 1422 1425 1438 1441 1501 1536 1789 1804 2889 2903 2957 2959 2961 2996 3006 3013 3063", "poses_and_their_eV_above_it_on_the_structures_mesh": [["Ir to 3 Ir; C to 1 Ir (×2)", 0.0], ["Ir to 3 Ir; N to 1 Ir; C to 1 Ir", 0.05], ["Ir to 1 Ir; N to 1 Ir (×2); C to 1 Ir", 0.08], ["Ir to 3 Ir; N to 1 Ir (×2); C to 1 Ir (×2)", 0.08]], "structure_Å": "Ir1 0.00 0.00 2.24; C2 -2.49 -1.42 3.73; H3 -3.29 -1.14 4.43; H4 -1.90 -2.24 4.17; H5 -2.96 -1.79 2.80; N6 -1.64 -0.29 3.42; C7 -1.59 0.92 3.98; C8 -2.48 1.46 5.05; H9 -3.32 0.80 5.24; H10 -2.87 2.44 4.74; H11 -1.92 1.61 5.98; N12 -0.58 1.57 3.40; C13 -0.01 2.84 3.78; H14 -0.74 3.44 4.35; H15 0.26 3.41 2.87; H16 0.90 2.71 4.39; C17 1.98 0.61 2.17; O18 2.68 0.81 3.10; C19 0.47 -2.01 2.17; O20 0.67 -2.72 3.10; Ir(s) 0.34 -1.84 0.23; Ir(s) -1.06 0.61 -0.01; Ir(s) 1.76 0.63 0.23"}, "run_times": ["a search for a fragment's poses with the learned potential PET-MAD (170 atoms): 3,272 s on 16 vCPUs (AMD EPYC).", "relaxations with a learned potential, and not DFT (170 atoms): 63 s on one shared H100.", "rev-vdW-DF2 relaxation of a slab, 5 runs (150 to 170 atoms): 177 to 3,563 s each on 16 vCPUs (AMD EPYC, Intel Xeon).", "a run of the DFT code that needed more memory, 3 runs (150 to 170 atoms): 243 to 321 s each on 16 vCPUs (AMD EPYC).", "rev-vdW-DF2 single point on a slab, with a search for lower electronic states, 3 runs (150 to 170 atoms): 962 to 1,776 s each on 32 vCPUs (AMD EPYC, Intel Xeon).", "r²SCAN+rVV10 single point on a slab, with a search for lower electronic states, 2 runs (150 to 170 atoms): 475 to 845 s each on 16 vCPUs (AMD EPYC).", "optB88-vdW single point on a slab, with a search for lower electronic states, 2 runs (150 to 170 atoms): 189 to 588 s each on 16 vCPUs (AMD EPYC, Intel Xeon).", "RPBE single point on a slab, with a search for lower electronic states, 2 runs (150 to 170 atoms): 123 to 200 s each on 16 vCPUs (AMD EPYC).", "rev-vdW-DF2 single point on a slab, with a search for lower electronic states (150 atoms): 111 s on 16 vCPUs (AMD EPYC).", "rev-vdW-DF2 force constants of an adsorbate by finite differences in the DFT code, 4 runs (170 atoms): 1,631 to 2,663 s each on 16 vCPUs (AMD EPYC, Intel Xeon)."]}